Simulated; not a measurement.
{"formula": "Mn15Si26", "space_group": "Fddd", "property": "an insulator's band gap by Slater's half-occupation idea, a semilocal stand-in for GW", "method": {"name": "the DFT-1/2 method, starting from the crystal as relaxed in r²SCAN", "program": "VASP 6.6.1", "in_general": "Ferreira, Marques and Teles's method (2008) adds to PBEsol the change in an atom's potential on losing half an electron, cut off to give the widest gap. It is self-consistent, without spin–orbit coupling. Against Tran and Blaha's measured gaps (2017), ours average 0.3 eV too wide for 32 semiconductors (at worst 1.0), and too narrow for five wide-gap oxides (0.5), seven wide-gap halides (1.0), and copper(I) oxide and halides (0.9). Quantum ESPRESSO 7.5's atomic code gives that change in the potential, and VASP the levels. Our own scripts trim the change, add it to the PAW data, choose the shells and radii, and find the band edges."}, "values": {"band_gap_in_PBEsol-1/2_in_eV": null, "excess_of_the_least_direct_gap_over_the_band_gap_in_PBEsol-1/2_in_eV": null}, "structure": {"origin_choice": 2, "cell": {"a": 7.686, "b": 7.747, "c": 64.468}, "sites": [["Mn", "8a", 0.125, 0.125, 0.125], ["Mn", "16g", 0.125, 0.125, 0.058], ["Mn", "16g", 0.125, 0.125, 0.2578], ["Mn", "16g", 0.125, 0.125, 0.3252], ["Mn", "16g", 0.125, 0.125, 0.3899], ["Mn", "16g", 0.125, 0.125, 0.4595], ["Mn", "16g", 0.125, 0.125, 0.5236], ["Mn", "16g", 0.125, 0.125, 0.5927], ["Si", "16f", 0.125, 0.4634, 0.125], ["Si", "32h", 0.042, 0.3704, 0.0089], ["Si", "32h", 0.0473, 0.3605, 0.2771], ["Si", "32h", 0.0581, 0.3469, 0.546], ["Si", "32h", 0.0768, 0.3273, 0.8166], ["Si", "32h", 0.0973, 0.3048, 0.0876], ["Si", "32h", 0.114, 0.2926, 0.3564]], "relaxed_in": "r²SCAN", "starting_structure": "a measured one from the Crystallography Open Database"}, "notes_on_the_results": {"notes": ["Band gap in PBEsol-1/2, by VASP, on the structure and in the magnetic order that r²SCAN gave: not settled, since the electrons did not reach self-consistency."]}, "run_times": {"this_calculation": ["VASP, PBEsol-1/2 ground state and band-edge search, with the coarser runs that choose the correction, unfinished (82 atoms, 35 k-points, spin-polarised): 11 h on 60 vCPUs (AMD EPYC)."]}}